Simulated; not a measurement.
{"formula": "CuHg2NiF8", "space_group": "P-1", "property": "Bader charges", "method": {"name": "r²SCAN+U (U = 3 eV on Cu and 2.4 eV on Ni), with Bader's analysis of the density", "program": "our DFT code", "known_error": "In our tests on over 100 crystals, our DFT code's and VASP's mean charges of an element differed by 0.01 e in the median, and by about 0.3 e at most, in perchlorates, where our DFT code's match a calculation with all the electrons."}, "notes": ["A Bader charge is not an oxidation state: in a salt it's usually smaller, and in an alloy it also counts how the atoms share the space.", "Our own script averages the atoms' charges, and gives any maximum of the density on a bond between two like atoms of a non-metal or metalloid to those atoms.", "The values leave out spin–orbit coupling.", "The remaining notes are on the crystal's structure and ground state.", "In our tests on five chlorides and bromides, the gap in r²SCAN with a U was up to 1.5 eV too narrow. We have tested no fluoride, whose gap may be several eV too narrow.", "r²SCAN+U can choose the wrong magnetic order, or give one to a crystal that really has none.", "Where Cu is beyond divalent, the gap and the moments can be false: r²SCAN with a U gave both to LaCuO₃, whose films are paramagnetic metals (Wang et al., arXiv:2504.07369, 2025)."], "caution": "The crystal's structure or ground state is in some doubt; see the notes after the results.", "structure": {"cell": {"a": 4.41, "b": 5.182, "c": 6.922, "alpha": 86.26, "beta": 89.48, "gamma": 86.15}, "sites": [["Cu", "1a", 0, 0, 0], ["Hg", "2i", 0.4116, 0.5211, 0.7418], ["Ni", "1b", 0, 0, 0.5], ["F", "2i", 0.108, 0.283, 0.2957], ["F", "2i", 0.1413, 0.1431, 0.7573], ["F", "2i", 0.3354, 0.7492, 0.0129], ["F", "2i", 0.3673, 0.7735, 0.4644]], "relaxed_in": "r²SCAN+U (U = 3 eV on Cu and 2.4 eV on Ni)", "starting_structure": "a calculated one from the Alexandria database"}, "values": {"mean_charges_e": {"Cu": 1.42, "Hg": 1.37, "Ni": 1.51, "F": -0.71}, "mean_basin_volumes_Å3": {"Cu": 10.8, "Hg": 17.3, "Ni": 9.0, "F": 12.9}}, "ground_state": {"method": "r²SCAN+U", "program": "our DFT code", "energy_above_hull_meV_per_atom": 53, "magnetic_order": "antiferromagnetic", "kind_of_order_is_decided_in_this_method": false}, "notes_on_the_results": {"notes": ["The remaining notes are on the crystal's structure and ground state.", "The magnetic order is undecided, since the lowest states are too close to rank with confidence."]}, "run_times": {"this_property": ["Our DFT code, r²SCAN+U single point with Bader charges (24 atoms, 126 k-points, spin-polarised): 71 s on 16 vCPUs (Intel Xeon)."]}}